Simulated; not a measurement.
{"formula": "TlNpSnCl6", "space_group": "P-31c", "property": "Mössbauer parameters", "of": {"nucleus": "119Sn"}, "method": {"name": "r²SCAN", "program": "dft", "known_error": "In our tests its isomer shifts missed 27 measured ones by 0.12 mm/s on average, and its splittings were typically a quarter off, and too large for tin(II)."}, "notes": ["The parameters are for atoms at rest. Velocities are for the γ ray of 23.87 keV. They are calculated without the U, on the structure and in the magnetic order that r²SCAN+U gave. The splitting has the sign of eQVzz, for the excited level's tabulated quadrupole moment Q of −132 mb (Stone, IAEA, INDC(NDS)-0833, 2021).", "The hyperfine field rests on the calculated magnetic order, leaves out its orbital and dipolar parts, and isn't given as a value. At Sb in Pd₂MnSb it was 15% too large (Phys. Rev. C 13, OSTI 7362589).", "The isomer shift is against CaSnO₃ or SnO₂, from the density at the nucleus by a straight line that is fitted to the measured shifts of 27 sites. How well it ranks similar crystals hasn't been tested.", "Spin–orbit coupling is left out, which can move the gradients at and beside Tl, Np and Sn. In our tests it moved some heavy elements' by next to nothing, and Bi's in Bi₂Se₃ by over half.", "The gradients are those of the magnetic state, whose order, uneven filling of the orbitals or slight distortion can give a site a gradient or an asymmetry that the structure's symmetry forbids.", "The remaining notes are on the crystal's structure and ground state.", "The ground state's moments on neptunium are the spins alone, without the orbital moments that spin–orbit coupling brings. The real moments on neptunium, and their order, may be quite different, or they may vanish.", "With spin–orbit coupling a gap in r²SCAN+U is usually too narrow, so it needn't be nearer the real one than the gap without.", "r²SCAN+U can choose the wrong magnetic order, or give one to a crystal that really has none."], "caution": "The crystal's structure or ground state is in some doubt; see the notes after the results.", "values": {"sites": {"Sn": {"isomer_shift_mm_per_s": 4.38, "quadrupole_splitting_mm_per_s": -0.18, "Vzz_1e21_V_per_m2": 2.11, "asymmetry": 0, "Vzz_axis": "along c", "contact_hyperfine_field_T": null}}}, "structure": {"cell": {"a": 7.424, "c": 13.048}, "sites": [["Tl", "2b", 0, 0, 0], ["Np", "2c", "1/3", "2/3", 0.25], ["Sn", "2d", "2/3", "1/3", 0.25], ["Cl", "12i", 0.0077, 0.368, 0.1348]], "relaxed_in": "r²SCAN+U (U = 1 eV on Np)", "starting_structure": "a calculated one from the Alexandria database"}, "ground_state": {"method": "r²SCAN+U", "program": "dft", "energy_above_hull_meV_per_atom": 69, "magnetic_order": "ferromagnetic", "kind_of_order_is_decided_in_this_method": false}, "notes_on_the_results": {"notes": ["At Sn the calculation gives a contact hyperfine field of −2.0 T, counted as positive along the crystal's net spin moment.", "By Löwdin's projections, Sn's valence shell holds 1.96 s and 1.26 p electrons, of which the p orbital along the axis of Vzz holds 0.40 electrons, and the two across it 0.43 each on average. These counts move charge from anions to cations, so they compare only between sites with like neighbours, and to about 0.03 electron. In our tests an imbalance of under 0.2 electron followed the gradient poorly. In a few test crystals an s electron was worth about +3.6 mm/s of shift, and a p electron −0.4.", "The remaining notes are on the crystal's structure and ground state.", "The magnetic order is undecided, since the lowest states are too close to rank with confidence. The spins lie 7.4 Å or more apart and hardly couple, so they would be paramagnetic at all but the lowest temperatures.", "The electrons with a U may settle in several states, and this is the lowest that a search found in this cell."]}, "run_times": {"this_property": ["r²SCAN single point (18 atoms, 18 k-points, spin-polarised): 76 s on 4 vCPUs (Intel Xeon).", "r²SCAN single point, 2 runs (18 atoms, 75 k-points, spin-polarised): 24 to 32 s each on 16 vCPUs (Intel Xeon).", "r²SCAN single point with electric field gradients (18 atoms, 75 k-points, spin-polarised): 33 s on 16 vCPUs (Intel Xeon).", "Together these used 29 vCPU-minutes."]}}